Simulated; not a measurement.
{"formula": "Cs2RbPdF6", "space_group": "I4/mmm", "property": "altermagnetism and spin splitting", "method": {"name": "r²SCAN", "program": "dft", "known_error": "Its classing of a given order agreed with a second analysis for all 137 antiferromagnets in our tests, so it is as sure as the calculated order and structure."}, "notes": ["In the calculated order, spins are opposed in half of the Pd–Pd pairs at 6.50 Å and in half at 6.66 Å. The real crystal's pattern can be another.", "The remaining notes are on the crystal's structure and ground state.", "r²SCAN can choose the wrong magnetic order, or give one to a crystal that really has none."], "caution": "The crystal's structure or ground state is in some doubt; see the notes after the results.", "structure": {"cell": {"a": 6.497, "c": 9.636}, "sites": [["Cs", "4d", 0, 0.5, 0.25], ["Rb", "2a", 0, 0, 0], ["Pd", "2b", 0, 0, 0.5], ["F", "4e", 0, 0, 0.2737], ["F", "8h", 0.2864, 0.2864, 0]], "relaxed_in": "r²SCAN", "starting_structure": "a calculated one from the Materials Project"}, "values": {"is_altermagnet": false, "largest_spin_moment_within_a_sphere_μB": 0.61}, "ground_state": {"method": "r²SCAN", "program": "dft", "energy_above_hull_meV_per_atom": 3, "magnetic_order": "antiferromagnetic"}, "notes_on_the_results": {"notes": ["It isn't an altermagnet, since a translation takes one spin's atoms to the other's, which makes the two spins' bands the same at every k-point. None of the orders that were searched is one.", "The remaining notes are on the crystal's structure and ground state.", "Learned potentials relaxed some other structures of this formula and put them higher, and DFT didn't calculate them, so one may still be lower.", "Without a U, the gap in r²SCAN of a compound with moments on an open d shell can be several times too narrow."]}}